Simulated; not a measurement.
{"formula": "BaMnS3", "space_group": "C2/c", "property": "refractive index and optical absorption", "method": {"name": "r²SCAN by independent particles, moved to HSE06's gap, without excitons, local fields, phonons or spin–orbit coupling", "program": "dft", "known_error": "We have no test on magnets, and in our tests on 54 other crystals with direct gaps over 1.2 eV, it missed the refractive index measured below the gap by 3% on average."}, "notes": ["In a magnet one shift for all transitions is crude, and those within an ion's own shell, which colour many such crystals, are missing.", "HSE06 can hold up moments and open a false gap in a compound that is really a metal, as many with one d electron or a mixed valence are.", "The onsets share the error of HSE06's gap. In our tests on 44 magnetic insulators of 3d metals, HSE06 missed the measured gap, mostly an edge of absorption, by 0.7 eV on average, and was usually too wide.", "The remaining notes are on the crystal's structure and ground state.", "r²SCAN can choose the wrong magnetic order, or give one to a crystal that really has none."], "caution": "The crystal's structure or ground state is in some doubt; see the notes after the results.", "values": {"refractive_index_at_long_wavelengths": 3.11, "electronic_permittivity": 9.68, "refractive_index_at_589_nm": 3.67, "refractive_index_at_589_nm_by_polarisation": {"perpendicular to the bc plane": 3.34, "along b": 3.39, "along c": 4.22}, "birefringence_at_long_wavelengths": 0.371, "birefringence_at_589_nm": 0.878, "abbe_number": null, "onset_of_direct_absorption_at_1_per_μm_eV": 0.97, "onset_above_band_gap_eV": 0.12, "onset_of_direct_absorption_at_10_per_μm_eV": 1.73, "direct_absorption_at_589_nm_per_μm": 17, "efficiency_of_an_ideal_solar_cell_0.5_μm_thick_by_direct_absorption_percent": 25.2}, "structure": {"cell": {"a": 6.718, "b": 11.579, "c": 5.799, "beta": 95.7}, "sites": [["Ba", "4e", 0, 0.3317, 0.25], ["Mn", "4a", 0, 0, 0], ["S", "4e", 0, 0.8402, 0.25], ["S", "8f", 0.2393, 0.0787, 0.2778]], "relaxed_in": "r²SCAN", "starting_structure": "a guess, made by putting other elements into another crystal's structure, and relaxing or resizing it with learned potentials"}, "ground_state": {"method": "r²SCAN", "program": "dft", "energy_above_hull_meV_per_atom": 0, "magnetic_order": "antiferromagnetic"}, "notes_on_the_results": {"notes": ["Every transition is moved up by 0.37 eV, which makes the least direct gap 0.86 eV, as in HSE06. That is also its band gap, to within 0.02 eV.", "The transition across r²SCAN's least direct gap is forbidden or nearly so: its Kane energy 2|p|²/m is under 0.01 eV. The first transition at that point whose mean Kane energy is 1 eV or more lies 1.56 eV higher.", "Some polarisation reaches 1 per μm at 0.90 eV, and at 1.25 eV all of them do, a spread of 0.35 eV. The first polarisation lies at 30° from c and the last at 30° from a, 84° apart.", "Up to 8 eV, the mean ε₂, smoothed by 0.1 eV, has peaks of 13 at 2.5 eV, 5.9 at 5.3 eV, 5.8 at 6.1 eV and 4.8 at 7.6 eV.", "Light of 589 nm lies above the direct gap, so the index there is the real part of a complex one, which we haven't tested and which can change fast with the wavelength. The mean index doesn't rise from 656 nm to 486, where it is 3.63 and 3.31, so it has no Abbe number.", "Sunlight (AM1.5G) offers 52.3 mA/cm² above the band gap of 0.85 eV, of which a film 500 nm thick on a mirror, with no reflection at its front, absorbs 48.4. With only the radiative loss of a perfect absorber with that gap, a film's efficiency would be 25.2%.", "The remaining notes are on the crystal's structure and ground state.", "The crystal's relaxation began in space group Cc with 10 atoms in the primitive cell, and ended within 0.03 Å of the higher symmetry of space group C2/c.", "Without a U, the gap in r²SCAN of a compound with moments on an open d shell can be several times too narrow."]}, "run_times": {"this_property": ["HSE06 single point with band energies, 2 runs (20 atoms, 18 k-points, bands at 7 k-points, spin-polarised): 39 to 47 s each on 16 vCPUs (AMD EPYC).", "PBEsol+U single point, 6 runs (20 atoms, 6 k-points, spin-polarised): 8 to 10 s each on 4 vCPUs, summing to 56 s.", "PBEsol+U search for the lowest filling of the orbitals (20 atoms, 6 k-points, spin-polarised, light settings): 12 s on 4 vCPUs (Intel Xeon).", "r²SCAN single point with independent-particle optics (20 atoms, 84 k-points, 210 bands, k·p interpolation between the k-points, spin-polarised): 77 s on 16 vCPUs (AMD EPYC).", "r²SCAN single point with independent-particle optics (20 atoms, 84 k-points, 1 k-point for the optics, 65 empty bands, spin-polarised): 64 s on 16 vCPUs (AMD EPYC).", "Together these used 65 vCPU-minutes."]}}